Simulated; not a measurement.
{"formula": "PbZn2(BO3)2", "space_group": "Pccn", "property": "spin–orbit splittings at the band edges", "method": {"name": "r²SCAN with spin–orbit coupling", "program": "dft", "known_error": "In our tests on 11 semiconductors with no atom heavier than tellurium, r²SCAN's split-off energies were typically 5% under the measured ones (in Carrier and Wei, arXiv:cond-mat/0403409), while its gaps are usually too narrow, and its spin splittings have had only one test against measurement (Sakano et al., arXiv:1205.3005)."}, "notes": ["The bands, and so the gap, were made self-consistent with spin–orbit coupling, with no atom moved.", "The crystal has an inversion, which with time reversal keeps every level twofold, so no band's spins are split.", "Coordinates of k are in the reciprocal axes of the conventional cell.", "The remaining notes are on the crystal's structure and ground state.", "The gap in r²SCAN is typically 20 to 30% too narrow, by our tests.", "With spin–orbit coupling a gap in r²SCAN is usually too narrow, so it needn't be nearer the real one than the gap without."], "caution": "The crystal's structure or ground state is in some doubt; see the notes after the results.", "structure": {"cell": {"a": 4.967, "b": 11.18, "c": 10.616}, "sites": [["Pb", "4c", 0.25, 0.25, 0.0646], ["Zn", "8e", 0.1817, 0.0002, 0.3496], ["B", "8e", 0.1952, 0.603, 0.5841], ["O", "8e", 0.0781, 0.1262, 0.9125], ["O", "8e", 0.1557, 0.6236, 0.9776], ["O", "8e", 0.1813, 0.5541, 0.1882]], "relaxed_in": "r²SCAN", "starting_structure": "a measured one from the Crystallography Open Database"}, "values": {"r²SCAN_gap_without_the_coupling_eV": 3.9, "r²SCAN_gap_with_the_coupling_eV": 3.72, "valence_top_at": "near k = (0.21, 0, 0)", "conduction_bottom_at": "Γ", "valence_spin_splitting_meV": 0, "valence_spin_splitting_coefficient_α_eV_Å": 0, "conduction_spin_splitting_meV": 0, "conduction_spin_splitting_coefficient_α_eV_Å": 0}, "ground_state": {"method": "r²SCAN", "program": "dft", "energy_above_hull_meV_per_atom": 4, "magnetic_order": "none"}, "notes_on_the_results": {"notes": ["Without the coupling, neither edge is a threefold level that lies clear of the other bands, so no split-off energy is given.", "The remaining notes are on the crystal's structure and ground state.", "The ground state's band edges weren't searched for again with spin–orbit coupling, so its gap with that may be too wide."]}, "run_times": {"this_property": ["r²SCAN+SOC single point with band energies (44 atoms, 16 k-points, with a search for the band edges over many further k-points): 37 s on 16 vCPUs (AMD EPYC)."]}}